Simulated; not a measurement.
{"formula": "PdSnS3", "space_group": "C2/m", "property": "band gap", "method": {"name": "HSE06, without phonons or spin–orbit coupling, but for the values that name the coupling", "program": "dft", "known_error": "In our tests on nine compounds of Pd, Pt or Ir without moments, none an oxide, fluoride or chloride, HSE06 missed the measured gap by 0.3 eV on average, either way."}, "notes": ["HSE06's band edges were sought on its k-mesh, at points where the ground state's bands lie at or near their edges, and where its own levels pointed to a narrower gap. So a place that symmetry doesn't fix is usually taken from those bands, and is only rough.", "The change that spin–orbit coupling makes to the gap is from HSE06 made self-consistent with it.", "Coordinates of k are in the reciprocal axes of the conventional cell."], "values": {"band_gap_eV": 1.97, "gap_type": "indirect", "valence_top_at": "zone-boundary point k = (0, 0, 0.5)", "conduction_bottom_at": "near k = (0.03, 0.24, 0.49)", "least_direct_gap_eV": 2.34, "least_direct_gap_at": "near k = (0.04, 0.2, 0.49)", "band_gap_with_spin_orbit_eV": 1.97, "least_direct_gap_with_spin_orbit_eV": 2.34}, "structure": {"cell": {"a": 14.735, "b": 3.595, "c": 9.247, "beta": 107.76}, "sites": [["Pd", "4i", 0.1193, 0, 0.4732], ["Sn", "4i", 0.4127, 0, 0.1864], ["S", "4i", 0.1324, 0, 0.9915], ["S", "4i", 0.3184, 0, 0.3606], ["S", "4i", 0.4154, 0, 0.6992]], "relaxed_in": "r²SCAN+rVV10", "starting_structure": "a guess, made by putting other elements into another crystal's structure, and relaxing or resizing it with learned potentials"}, "ground_state": {"method": "r²SCAN+rVV10", "program": "dft", "energy_above_hull_meV_per_atom": 88, "band_gap_eV": 1.14, "band_gap_with_spin_orbit_eV": 1.14, "magnetic_order": "none"}, "run_times": {"this_property": ["HSE06 single point with band energies, 2 runs (10 atoms): 13 s (25 k-points, bands at 3 k-points) and 28 s (60 k-points, bands at 8 k-points) on 16 vCPUs (AMD EPYC).", "HSE06+SOC single point with band energies (10 atoms, 25 k-points, bands at 3 k-points): 1.7 min on 16 vCPUs (AMD EPYC).", "Together these used 38 vCPU-minutes."]}}